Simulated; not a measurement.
{"formula": "Cr4AlB6", "space_group": "Cmmm", "property": "magnetic moments under pressure", "method": {"name": "r²SCAN, from cells of slightly less and more volume with the shape and atoms relaxed, at 0 K", "program": "dft", "known_error": "In our tests of r²SCAN on three strongly magnetic metals, the net moment's fall with pressure was within 12% of the measured one in two of them, but three times too small in YFe₂, and in 29 crystals whose d ln m/d ln V was 1 or more, another meta-GGA found no magnetic order in half, and typically differed by a factor of two in the rest."}, "notes": ["The remaining notes are on the crystal's structure and ground state.", "r²SCAN can give a metal moments that are too large, or that the real one lacks, and can choose the wrong order."], "structure": {"cell": {"a": 2.949, "b": 21.139, "c": 2.996}, "sites": [["Cr", "4i", 0, 0.0764, 0], ["Cr", "4i", 0, 0.3123, 0], ["Al", "2c", 0.5, 0, 0.5], ["B", "4j", 0, 0.1484, 0.5], ["B", "4j", 0, 0.2298, 0.5], ["B", "4j", 0, 0.3951, 0.5]], "relaxed_in": "r²SCAN", "starting_structure": "a calculated one from the Materials Cloud three-dimensional crystals database, as copied in the data set Massive Atomic Diversity"}, "values": {"log_moment_slope_with_log_volume": 2.68, "hydrostatic_bulk_modulus_GPa": 227}, "ground_state": {"method": "r²SCAN", "program": "dft", "energy_above_hull_meV_per_atom": 0, "magnetic_order": "ferrimagnetic"}, "notes_on_the_results": {"notes": ["With 2% less and more volume (steps of 0.02 in ln V), and the shape and atoms relaxed, in the same magnetic order, the pressure changes by +4.74 and −4.33 GPa, which is a bulk modulus of 227 GPa. Each 1% of volume changes a by 0.28%, b by 0.31% and c by 0.41%.", "The integral of the spin density's size, which is 0.50 μB per atom, changes by −5.38% when squeezed and by +5.34% when stretched, so d ln m/d ln V is 2.68. The net moment changes by −0.071 and +0.071 μB per formula unit."]}, "run_times": {"this_property": ["r²SCAN relaxation in a fixed cell, 6 runs (11 atoms, 1,040 k-points, spin-polarised): from 18 s (2 steps) to 54 s (3 steps) on 16 vCPUs (AMD EPYC), summing to 2.9 min."]}}